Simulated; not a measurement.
{"material": "BaGe", "space_group": "Cmcm (63)", "method": "Plane-wave PAW DFT in our DFT code, on a perfect, fully ordered crystal, which may really be disordered, or stable only at another pressure or temperature. The main method, r²SCAN, relaxed it at 0 K within its space group, and searched its primitive cell for a lower electronic or magnetic state. Its Fermi surface is in r²SCAN, PBEsol, LAK (the meta-GGA of Lebeda, Aschebrock and Kümmel), HSE06 and r²SCAN with spin–orbit coupling, all from that structure and any moments, with no further search. Spin–orbit coupling is left out unless it's named. The interpolated bands were cut into sheets at a row of energies, for a thermal mean at 295 K, and Chambers's formula was summed over the electrons' semiclassical orbits on them, without magnetic breakdown. Except in any section on phonons, the scattering isn't calculated. Every state is assumed to have either the same mean free path λ or the same relaxation time, whose size then cancels from the weak-field Hall coefficient.", "definitions": "The Hall tensor R is that of E = (R B) × J, and is negative for electrons. Its mean is a third of its trace. The Hall density is 1/|eR|, from that mean, and counts the carriers only for a single round pocket. ρλ is the resistivity times an equal path, and its mean is that of the mean conductivity. The Hall mobility is the size of the mean R over the mean resistivity, so in an anisotropic metal it mixes directions. It's left out where the anisotropy is extreme, or puts it above the mobility for every choice of axes. The ballistic conductance is per area of the named plane. x lies along a, y in the plane of a and b, and z at right angles to both.", "tests": "Our tests, as shares of a Hall tensor's largest component (or of 0.5e-10 m³/C, if that is more), for assumed scattering: in the main method, finer meshes and sheets moved about 4,000 metals' tensors at 0 K by a median 0.3%, about one in 100 by over 10%, and the worst by 56%. Our own sum over the triangles stands in for the orbits where the usual sheets failed, where ρλ differs over tenfold between directions, or where the tensors at 0 and 295 K lie very far apart. In PBEsol, VASP with BoltzTraP2 repeated 131 cells of up to 8 atoms within a median 2.5% for equal paths and 5% for equal times, though a tenth were over about 20% off, and the worst 73%. The finer settings moved the mean transverse magnetoresistance at 100 T nm by a median 0.3% of itself and up to 20%, where it's over 0.001%. HSE06's k-mesh is twice as coarse as the others', and neither it nor the phonons' meshes were tested.", "lab_check": "Our Hall coefficients missed their lab check, which was fixed beforehand for equal paths. In 15 nonmagnetic compounds at room temperature, two of them silicides and none an aluminide, the main method's differed from the measured ones by a median 59%, with one sign wrong, and 5 of 14 elements' signs were wrong too. For equal times the compounds' differed by 57%, with no sign wrong. With the phonons' own scattering they differed by 39%, with no sign wrong, in the 14 that gave a value. Most of the measurements are of films or were read off figures, and three doubtful ones were left out. Other studies of three of our worst misses, which we looked for only afterwards, differ from those used by up to tenfold and lie nearer to ours, so these figures may overstate our errors up to twofold.", "series": ["The Ba–Ge system: Hall coefficients", "Crystals in Cmcm with 2 Ge and 2 X in the primitive cell: Hall coefficients", "Crystals in Cmcm with 2 Ba and 2 X in the primitive cell: Hall coefficients"], "doubts": ["Some of these results are doubtful; see the notes after them."], "with_the_phonons'_scattering": {"method": "The linearised Boltzmann equation was solved at 295 K, at each functional's own 0 K lattice and without spin–orbit coupling, with harmonic phonons and their couplings from density-functional perturbation theory. It leaves out thermal expansion, anharmonicity, defects and all other scattering. The mean free path is ρλ over the resistivity, averaged over three axes.", "by_method": {"r²SCAN": {"Hall_coefficient_1e-10_m3_C": {"field along a": -14.3, "field along b": 14.6, "field along c": -46.1, "mean": -15.3}, "resistivity_uohm_cm": {"along a": 70.5, "along b": 333.0, "along c": 35.6, "mean": 66.2}, "mean_free_path_nm": 9.85, "Hall_mobility_cm2_V_s": 23.0, "cell_lengths_A": [5.081, 12.066, 4.32]}, "PBEsol": {"Hall_coefficient_1e-10_m3_C": {"field along a": -33.5, "field along b": 1.66, "field along c": -22.9, "mean": -18.2}, "resistivity_uohm_cm": {"along a": 81.7, "along b": 187.0, "along c": 35.8, "mean": 65.9}, "mean_free_path_nm": 7.24, "Hall_mobility_cm2_V_s": 28.0, "cell_lengths_A": [4.981, 11.975, 4.234]}, "RPBE": {"Hall_coefficient_1e-10_m3_C": {"field along a": -21.1, "field along b": -9.9, "field along c": -42.5, "mean": -24.5}, "resistivity_uohm_cm": {"along a": 60.9, "along b": 318.0, "along c": 32.3, "mean": 59.3}, "mean_free_path_nm": 8.29, "Hall_mobility_cm2_V_s": 41.0, "cell_lengths_A": [5.124, 12.386, 4.418]}}, "the_resistivity's_lab_check": "This method missed its lab check. At room temperature the main method differed from the measured phonon-limited resistivities of 10 compounds by a factor of 1.6 on average (7 too low). Studies of one compound can differ by 70%. It differed from 16 less certain values, most of which include defects' resistance, by a factor of 1.9 on average (15 too low)."}, "Hall_coefficient_at_295_K_for_assumed_scattering_1e-10_m3_C": {"r²SCAN": {"equal_mean_free_paths": {"field along a": -51.9, "field along b": 13.6, "field along c": -54.2, "mean": -30.8}, "equal_relaxation_times": {"field along a": 5.79, "field along b": 36.3, "field along c": -23.8, "mean": 6.09}}, "PBEsol": {"equal_mean_free_paths": {"field along a": -29.8, "field along b": 4.6, "field along c": -28.6, "mean": -18.0}, "equal_relaxation_times": {"field along a": -22.7, "field along b": 7.27, "field along c": -15.6, "mean": -10.3}}, "LAK": {"equal_mean_free_paths": {"field along a": -66.4, "field along b": 42.5, "field along c": -66.7, "mean": -30.2}, "equal_relaxation_times": {"field along a": -2.58, "field along b": 86.9, "field along c": -19.6, "mean": 21.6}}, "HSE06": {"equal_mean_free_paths": {"field along a": -60.3, "field along b": 20.9, "field along c": -63.9, "mean": -34.4}, "equal_relaxation_times": {"field along a": 2.32, "field along b": 44.9, "field along c": -31.5, "mean": 5.26}}, "r²SCAN with spin–orbit coupling": {"equal_mean_free_paths": {"field along a": -52.6, "field along b": 13.7, "field along c": -54.8, "mean": -31.2}, "equal_relaxation_times": {"field along a": 4.04, "field along b": 36.4, "field along c": -25.0, "mean": 5.17}}}, "its_mean_for_equal_paths": {"sign": "All 5 methods with a value have it negative, though they share that assumption.", "range_across_methods_1e-10_m3_C": 16.4, "as_percent_of_their_mean_size": 57.0, "equal_times_give_the_opposite_sign_in": ["r²SCAN", "LAK", "HSE06", "r²SCAN with spin–orbit coupling"]}, "from_that_mean": {"PBEsol": {"sign": "as of electrons", "Hall_density_1e22_per_cm3": 0.348, "Hall_density_per_atom": 0.115, "Hall_mobility_for_each_nm_of_path_cm2_V_s": 3.37}}, "by_band_in_r²SCAN_for_equal_paths": {"about": "The bands near the Fermi level, upwards in energy, but for those with next to no part. Two that a screw axis sticks together on a face of the zone count as one.", "bands": [{"percent_of_the_conductivity": 50.9, "part_of_the_mean_Hall_coefficient_1e-10_m3_C": 27.5}, {"percent_of_the_conductivity": 49.1, "part_of_the_mean_Hall_coefficient_1e-10_m3_C": -58.4}]}, "magnetoresistance": {"about": "The rise of the resistivity in a field, in % and to no finer than 0.001, for equal paths. It depends only on the field times the path. A mean is over fields and currents along x, y and z. These values have no lab check.", "transverse_mean": {"r²SCAN": {"100 T nm": 2.8, "1000 T nm": 140.0}, "PBEsol": {"100 T nm": 2.1, "1000 T nm": 99.0}, "LAK": {"100 T nm": 3.8, "1000 T nm": 180.0}, "HSE06": {"100 T nm": 2.9, "1000 T nm": 150.0}, "r²SCAN with spin–orbit coupling": {"100 T nm": 2.7, "1000 T nm": 140.0}}, "longitudinal_mean": {"r²SCAN": {"100 T nm": 0.26, "1000 T nm": 4.3}, "PBEsol": {"100 T nm": 0.31, "1000 T nm": 5.3}, "LAK": {"100 T nm": 0.38, "1000 T nm": 5.5}, "HSE06": {"100 T nm": 0.28, "1000 T nm": 4.4}, "r²SCAN with spin–orbit coupling": {"100 T nm": 0.25, "1000 T nm": 4.2}}, "in_r²SCAN_at_100_T_nm": {"field along x": {"current along x": 0.19, "current along y": 4.5, "current along z": 0.5}, "field along y": {"current along x": 4.7, "current along y": 0.49, "current along z": 4.0}, "field along z": {"current along x": 0.58, "current along y": 2.3, "current along z": 0.11}}}, "Fermi_surface": {"r²SCAN": {"rho_lambda_1e-16_ohm_m2": {"along a": 74.5, "along b": 230.0, "along c": 43.2, "mean": 73.3}, "mean_speed_1e5_m_s": 4.94, "ballistic_conductance_1e15_S_m2": {"(001)": 0.141, "(100)": 0.0965, "(010)": 0.0449, "(110)": 0.0933, "(101)": 0.127, "(011)": 0.134, "(111)": 0.123}}, "PBEsol": {"rho_lambda_1e-16_ohm_m2": {"along a": 56.3, "along b": 133.0, "along c": 32.2, "mean": 53.2}, "mean_speed_1e5_m_s": 4.58, "ballistic_conductance_1e15_S_m2": {"(001)": 0.191, "(100)": 0.128, "(010)": 0.071, "(110)": 0.126, "(101)": 0.172, "(011)": 0.183, "(111)": 0.167}}, "LAK": {"rho_lambda_1e-16_ohm_m2": {"along a": 101.0, "along b": 246.0, "along c": 57.4, "mean": 95.5}, "mean_speed_1e5_m_s": 4.99, "ballistic_conductance_1e15_S_m2": {"(001)": 0.107, "(100)": 0.0722, "(010)": 0.039, "(110)": 0.0711, "(101)": 0.0956, "(011)": 0.102, "(111)": 0.0931}}, "HSE06": {"rho_lambda_1e-16_ohm_m2": {"along a": 79.9, "along b": 260.0, "along c": 48.3, "mean": 81.0}, "mean_speed_1e5_m_s": 5.67, "ballistic_conductance_1e15_S_m2": {"(001)": 0.127, "(100)": 0.0894, "(010)": 0.0399, "(110)": 0.086, "(101)": 0.115, "(011)": 0.121, "(111)": 0.112}}, "r²SCAN with spin–orbit coupling": {"rho_lambda_1e-16_ohm_m2": {"along a": 74.6, "along b": 233.0, "along c": 43.2, "mean": 73.5}, "mean_speed_1e5_m_s": 4.92, "ballistic_conductance_1e15_S_m2": {"(001)": 0.141, "(100)": 0.0964, "(010)": 0.0445, "(110)": 0.0931, "(101)": 0.127, "(011)": 0.134, "(111)": 0.123}}}, "at_0_K": {"Hall_coefficient_1e-10_m3_C": {"r²SCAN": {"equal_mean_free_paths": {"field along a": -58.5, "field along b": 9.93, "field along c": -61.0, "mean": -36.5}, "equal_relaxation_times": {"field along a": 12.6, "field along b": 35.8, "field along c": -25.7, "mean": 7.59}}, "PBEsol": {"equal_mean_free_paths": {"field along a": -30.2, "field along b": 3.28, "field along c": -33.3, "mean": -20.1}, "equal_relaxation_times": {"field along a": -31.1, "field along b": 6.54, "field along c": -16.8, "mean": -13.8}}, "LAK": {"equal_mean_free_paths": {"field along a": -75.7, "field along b": 23.3, "field along c": -75.7, "mean": -42.7}, "equal_relaxation_times": {"field along a": 17.2, "field along b": 89.4, "field along c": -14.4, "mean": 30.7}}, "HSE06": {"equal_mean_free_paths": {"field along a": -67.7, "field along b": 16.9, "field along c": -71.5, "mean": -40.8}, "equal_relaxation_times": {"field along a": 9.2, "field along b": 44.5, "field along c": -33.8, "mean": 6.65}}, "r²SCAN with spin–orbit coupling": {"equal_mean_free_paths": {"field along a": -59.4, "field along b": 10.2, "field along c": -61.7, "mean": -37.0}, "equal_relaxation_times": {"field along a": 11.4, "field along b": 36.0, "field along c": -27.0, "mean": 6.8}}}, "largest_change_of_a_component_with_finer_meshes_and_sheets_in_r²SCAN": {"equal_mean_free_paths": {"1e-10_m3_C": 0.23, "percent_of_the_largest_component": 0.4}, "equal_relaxation_times": {"1e-10_m3_C": 0.11, "percent_of_the_largest_component": 0.3}}}, "copper_calculated_likewise": {"Hall_coefficient_at_295_K_1e-10_m3_C": {"with_the_phonons'_scattering": {"r²SCAN": -0.399, "PBEsol": -0.389, "RPBE": -0.477}, "equal_mean_free_paths": {"r²SCAN": -0.357, "PBEsol": -0.358, "LAK": -0.35, "HSE06": -0.375}, "equal_relaxation_times": {"r²SCAN": -0.452, "PBEsol": -0.453, "LAK": -0.444, "HSE06": -0.472}}, "transverse_magnetoresistance_at_100_T_nm_percent": {"r²SCAN": 0.027, "PBEsol": 0.027, "LAK": 0.027, "HSE06": 0.028}}, "structure_in_r²SCAN": {"conventional_cell": {"lengths_A": [5.0806, 12.0665, 4.3196], "angles_deg": [90.0, 90.0, 90.0]}, "primitive_vectors_A": [[2.5403, -6.0332, 0.0], [2.5403, 6.0332, 0.0], [0.0, 0.0, 4.3196]], "fractional_sites": [["Ba", 0.8634, 0.1366, 0.25], ["Ba", 0.1366, 0.8634, 0.75], ["Ge", 0.5639, 0.4361, 0.25], ["Ge", 0.4361, 0.5639, 0.75]]}, "notes_on_the_results": {"doubts": ["The mean Hall coefficient's sign depends on the scattering: r²SCAN's for equal paths is the opposite of that for equal times, and so may be wrong.", "In r²SCAN its ρλ differs 5.3-fold between directions, so a polycrystal's Hall coefficient can lie far from this mean."]}, "run_times": ["r²SCAN relaxation of the crystal, with a search for lower electronic states, in our DFT code (4 atoms): 121 s on 32 vCPUs (Intel Xeon).", "r²SCAN Fermi sheets at 295 K, with their orbits in a magnetic field, in our DFT code (4 atoms): 54 s on 16 vCPUs (AMD EPYC).", "r²SCAN Fermi sheets at 0 K, with their orbits in a magnetic field, in our DFT code, 2 runs (4 atoms): 12 to 58 s each on 16 vCPUs (AMD EPYC, Intel Xeon).", "PBEsol Fermi sheets at 295 K, with their orbits in a magnetic field, in our DFT code (4 atoms): 61 s on 16 vCPUs (Intel Xeon).", "PBEsol Fermi sheets at 0 K, with their orbits in a magnetic field, in our DFT code (4 atoms): 19 s on 16 vCPUs (AMD EPYC 9755).", "LAK Fermi sheets at 295 K, with their orbits in a magnetic field, in our DFT code (4 atoms): 72 s on 16 vCPUs (AMD EPYC).", "LAK Fermi sheets at 0 K, with their orbits in a magnetic field, in our DFT code (4 atoms): 15 s on 16 vCPUs (AMD EPYC).", "HSE06 Fermi sheets at 295 K, with their orbits in a magnetic field, in our DFT code (4 atoms): 72 s on 16 vCPUs (Intel Xeon).", "HSE06 Fermi sheets at 0 K, with their orbits in a magnetic field, in our DFT code (4 atoms): 31 s on 16 vCPUs (AMD EPYC).", "r²SCAN with spin–orbit coupling Fermi sheets at 295 K, with their orbits in a magnetic field, in our DFT code (4 atoms): 127 s on 16 vCPUs (Intel Xeon).", "r²SCAN with spin–orbit coupling Fermi sheets at 0 K, with their orbits in a magnetic field, in our DFT code (4 atoms): 53 s on 16 vCPUs (Intel Xeon).", "r²SCAN phonons and their Hall coefficient, in our DFT code (4 atoms): 1,891 s on 32 vCPUs (AMD EPYC).", "PBEsol relaxation of the crystal, with a search for lower electronic states, in our DFT code (4 atoms): 91 s on 32 vCPUs (Intel Xeon).", "PBEsol phonons and their Hall coefficient, in our DFT code (4 atoms): 2,980 s on 32 vCPUs (Intel Xeon).", "RPBE relaxation of the crystal, with a search for lower electronic states, in our DFT code (4 atoms): 44 s on 32 vCPUs (AMD EPYC).", "RPBE phonons and their Hall coefficient, in our DFT code (4 atoms): 3,091 s on 32 vCPUs (Intel Xeon)."]}